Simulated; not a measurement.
{"material": "LaIr₂ on SiGe(001)", "family": "metallic compounds on silicon and germanium", "design": {"semiconductor": "SiGe", "face": "(001)", "contact": "LaIr2"}, "name": "LaIr₂ on SiGe(001)", "semiconductor": "SiGe", "semiconductor_face": "(001)", "contact": "LaIr2", "contact_structure": "relaxed from COD 2310884", "contact_space_group": "Fd-3m", "spin": "none, so any magnetic order is left out", "terminating_element": null, "segregated_element": null, "method": "Periodic cells of alternating semiconductor and contact, each with two interfaces and its own orientation of the contact, which takes the strain. The learned potential PET-MAD chose each cell's endings and arrangement. Our DFT code then relaxed all but the semiconductor's middle in r²SCAN (PAW, 480 eV). A barrier joins r²SCAN's Fermi level to the bulk's HSE06 band edges through the electrostatic potential in that middle, with spin–orbit coupling in the valence edge. It and the interface energy are means of the cell's two interfaces. The interface energy is against the bulk semiconductor and the strained contact, whose strain energy is the learned potential's, at the chemical potentials given, which are in the middle of any range that is left free, and against the pure element for any added atoms. That with no reservoir has each cell at the potentials that favour it least, of those that the two crystals allow. A relaxation has settled once its forces are under 0.12 eV/Å and the next step promises under 0.03 eV, or once they are under 0.35 eV/Å and two steps have gained under 0.03 eV.", "check_against_measurements": {"summary": "This method failed its comparison with measurements on such contacts. Against published barriers of 12 compound contacts on Si and Ge, half of them sputtered nitrides and most with one reading, it was 0.30 eV off (root mean square). The difference between two contacts was 0.36 eV off, which is worse than the 0.26 eV of predicting none, and had the right sign in only 7 of 18 pairs that differ by 0.2 eV or more. Three of the nitrides, including the worst miss, had an amorphous layer at the interface, which the calculation lacks, but it fails without them too. SiGe and interface energies are unchecked. So these values are this method's, and aren't known to be a real contact's.", "properties": {}}, "notes": ["every interface is clean and at 0 K; the search lets the outer 3 to 4 Å of each crystal mix, which for a reactive metal can take up most or all of the contact, as that may be only 11 Å thick", "the search is short and can miss the lowest arrangement, and the barriers have no image lowering or band bending", "the k-mesh is shifted to leave out the zone's centre, so states at a band's very edge aren't sampled; a negative barrier means that the Fermi level lies in the band, and its size is rough", "VASP supplied the band edges' small steps from the k-mesh to the true extrema, and the spin–orbit shift", "SiGe is an ordered crystal, which stands for the alloy with equal parts"], "caution": "Some of these results are doubtful; see the notes after them.", "electron_barrier_eV": 0.76, "hole_barrier_eV": 0.28, "hse06_band_gap_eV": 1.03, "interface_energy_J_per_m2": -0.33, "interface_energy_with_no_reservoir_J_per_m2": -0.33, "values_are": "means over the cells", "cells_without_a_result": 0, "barrier_standard_error_eV": 0.14, "barrier_standard_error_is": "from the 0.14 eV by which such a contact's cells usually scatter", "chemical_potentials_against_the_elements_eV": {"Si": 0.01, "Ge": 0.01, "La": -1.18, "Ir": -0.59}, "cells": [{"contact_face": "(100)", "contact_strains_percent": [1.8, 1.8], "area_angstrom2": 61.5, "formula": "Ge36Ir30La15Si42", "electron_barrier_eV": 0.76, "hole_barrier_eV": 0.28, "interface_energy_J_per_m2": -0.33, "k_mesh": [4, 4, 1], "largest_force_eV_per_angstrom": 0.1, "relaxation_settled": true, "thickest_mixed_layer_angstrom": 1.9, "contact_atoms": 45, "contact_atoms_over_3.6_angstrom_from_the_semiconductors": 22, "structure_from_the_learned_potential": {"lattice_angstrom": [[7.841, 0.0, 0.0], [0.0, 7.841, 0.0], [1.894, 0.688, 40.425]], "species": ["La", "La", "Ir", "Ir", "Ir", "Ir", "La", "La", "Si", "Si", "Si", "Ir", "Si", "Ir", "Ir", "Ge", "Si", "Ge", "Ge", "Ge", "Si", "Si", "Si", "Si", "Ge", "Ge", "Ge", "Ge", "Si", "Si", "Si", "Si", "Ge", "Ge", "Ge", "Ge", "Si", "Si", "Si", "Si", "Ge", "Ge", "Ge", "Ge", "Si", "Si", "Si", "Si", "Ge", "Ge", "Ge", "Ge", "Si", "Si", "Si", "Si", "Ge", "Ge", "Ge", "Ge", "Si", "Si", "Si", "Si", "Ge", "Ge", "Ge", "Ge", "Si", "Si", "Si", "Si", "Ge", "Ge", "Ge", "Ge", "Si", "Si", "Si", "Si", "Si", "Ge", "Ge", "Ge", "Ge", "La", "Ir", "Ir", "Si", "Ir", "Si", "Si", "Si", "La", "La", "Ir", "Ir", "Ir", "Ir", "La", "La", "Ir", "Ir", "Ir", "Ir", "La", "La", "Ir", "Ir", "Ir", "Ir", "La", "La", "Ir", "Ir", "Ir", "Ir", "La", "La", "Ir", "Ir", "Ir", "Ir"], "cartesian_positions_angstrom": [[3.438, 0.405, -15.585], [7.38, 4.04, -15.475], [4.317, 3.146, -14.597], [6.357, 1.277, -14.535], [2.414, 5.126, -14.382], [0.482, 7.434, -14.17], [5.313, 5.972, -13.644], [1.809, 2.524, -12.901], [2.516, 7.189, -12.953], [0.556, 5.479, -12.892], [5.77, 2.791, -12.818], [4.489, 0.71, -12.388], [7.069, 0.484, -12.293], [6.882, 4.357, -11.477], [2.342, 5.502, -11.289], [4.382, 4.144, -10.945], [4.121, 6.955, -10.632], [0.033, 6.625, -10.493], [7.623, 2.182, -10.454], [3.935, 1.783, -10.197], [5.885, 5.677, -9.396], [1.838, 2.024, -9.078], [1.942, 6.024, -9.028], [5.89, 1.842, -8.84], [1.92, 3.997, -7.669], [5.942, 7.632, -7.652], [5.846, 3.919, -7.64], [1.981, 0.101, -7.609], [3.89, 3.934, -6.257], [3.977, -0.006, -6.26], [-0.028, 3.941, -6.254], [0.01, -0.02, -6.232], [3.921, 5.881, -4.852], [3.921, 1.96, -4.852], [0.0, 5.881, -4.852], [0.0, 1.96, -4.852], [5.881, 1.96, -3.465], [5.881, 5.881, -3.465], [1.96, 1.96, -3.465], [1.96, 5.881, -3.465], [5.881, 3.921, -2.079], [5.881, 0.0, -2.079], [1.96, 3.921, -2.079], [1.96, 0.0, -2.079], [0.0, 0.0, -0.693], [0.0, 3.921, -0.693], [3.921, 0.0, -0.693], [3.921, 3.921, -0.693], [0.0, 1.96, 0.693], [0.0, 5.881, 0.693], [3.921, 1.96, 0.693], [3.921, 5.881, 0.693], [1.96, 5.881, 2.079], [1.96, 1.96, 2.079], [5.881, 5.881, 2.079], [5.881, 1.96, 2.079], [1.96, 0.0, 3.465], [1.96, 3.921, 3.465], [5.881, 0.0, 3.465], [5.881, 3.921, 3.465], [3.921, 3.921, 4.852], [3.921, 0.0, 4.852], [7.841, 3.921, 4.852], [7.841, 0.0, 4.852], [3.913, 5.896, 6.232], [3.92, 1.95, 6.222], [7.858, 5.878, 6.257], [7.84, 1.955, 6.272], [5.866, 5.889, 7.615], [1.996, 1.941, 7.639], [5.841, 1.932, 7.648], [1.983, 5.887, 7.666], [5.805, 3.924, 8.979], [2.085, 3.893, 9.025], [5.81, 7.808, 9.069], [1.935, 0.015, 9.089], [0.015, 4.102, 10.141], [7.756, 0.228, 10.455], [3.878, 7.699, 10.553], [3.969, 3.916, 10.561], [0.026, 5.989, 11.492], [4.12, 1.878, 11.864], [3.897, 5.755, 12.162], [7.676, 3.558, 12.411], [6.413, 1.383, 12.59], [1.465, 0.531, 13.063], [1.534, 5.144, 13.344], [6.417, 5.672, 13.384], [5.06, 4.128, 14.369], [4.493, 1.858, 14.362], [2.687, 3.488, 14.653], [6.303, 7.834, 14.728], [0.298, 6.123, 14.999], [3.474, 6.772, 15.4], [7.502, 2.925, 15.461], [0.418, 0.12, 16.329], [6.202, 5.73, 16.319], [2.341, 1.895, 16.383], [4.268, 3.882, 16.541], [5.258, 1.034, 17.465], [1.462, 4.868, 17.584], [2.362, 7.806, 18.303], [6.314, 3.909, 18.338], [4.306, 5.861, 18.314], [0.44, 1.966, 18.349], [3.333, 2.863, 19.418], [7.22, 6.857, 19.235], [2.37, 5.885, 20.268], [6.301, 1.934, 20.235], [4.333, 7.799, 20.264], [0.386, 3.924, 20.238], [5.277, 4.938, 21.209], [1.346, 0.891, 21.197], [6.289, 7.807, 22.156], [2.363, 3.898, 22.103], [0.4, 5.85, 22.158], [4.308, 1.946, 22.135], [7.283, 2.947, 22.979], [3.303, 6.881, 23.176], [6.278, 5.825, 24.041], [2.32, 1.959, 24.033], [0.449, 7.762, 24.065], [4.202, 3.956, 24.063]]}, "structure_relaxed_in_r2scan": {"lattice_angstrom": [[7.841, 0.0, 0.0], [0.0, 7.841, 0.0], [1.9, 0.695, 40.408]], "species": ["La", "La", "Ir", "Ir", "Ir", "Ir", "La", "La", "Si", "Si", "Si", "Ir", "Si", "Ir", "Ir", "Ge", "Si", "Ge", "Ge", "Ge", "Si", "Si", "Si", "Si", "Ge", "Ge", "Ge", "Ge", "Si", "Si", "Si", "Si", "Ge", "Ge", "Ge", "Ge", "Si", "Si", "Si", "Si", "Ge", "Ge", "Ge", "Ge", "Si", "Si", "Si", "Si", "Ge", "Ge", "Ge", "Ge", "Si", "Si", "Si", "Si", "Ge", "Ge", "Ge", "Ge", "Si", "Si", "Si", "Si", "Ge", "Ge", "Ge", "Ge", "Si", "Si", "Si", "Si", "Ge", "Ge", "Ge", "Ge", "Si", "Si", "Si", "Si", "Si", "Ge", "Ge", "Ge", "Ge", "La", "Ir", "Ir", "Si", "Ir", "Si", "Si", "Si", "La", "La", "Ir", "Ir", "Ir", "Ir", "La", "La", "Ir", "Ir", "Ir", "Ir", "La", "La", "Ir", "Ir", "Ir", "Ir", "La", "La", "Ir", "Ir", "Ir", "Ir", "La", "La", "Ir", "Ir", "Ir", "Ir"], "cartesian_positions_angstrom": [[3.459, 0.465, -15.541], [7.401, 4.027, -15.483], [4.275, 3.199, -14.54], [6.443, 1.268, -14.477], [2.444, 5.126, -14.38], [0.516, 7.44, -14.179], [5.373, 6.0, -13.708], [1.743, 2.51, -12.883], [2.532, 7.168, -12.946], [0.582, 5.472, -12.89], [5.833, 2.789, -12.848], [4.541, 0.666, -12.361], [7.077, 0.485, -12.212], [6.831, 4.402, -11.47], [2.362, 5.505, -11.273], [4.341, 4.051, -11.155], [4.192, 6.868, -10.684], [0.098, 6.596, -10.517], [7.598, 2.231, -10.456], [3.914, 1.792, -10.21], [5.919, 5.727, -9.367], [1.811, 2.003, -9.074], [1.925, 5.971, -8.998], [5.87, 1.885, -8.841], [1.909, 3.957, -7.653], [5.955, 7.664, -7.662], [5.827, 3.954, -7.636], [1.987, 0.076, -7.624], [3.878, 3.932, -6.245], [3.976, -0.01, -6.262], [-0.04, 3.941, -6.246], [0.025, -0.024, -6.231], [3.921, 5.881, -4.852], [3.921, 1.96, -4.852], [0.0, 5.881, -4.852], [0.0, 1.96, -4.852], [5.881, 1.96, -3.465], [5.881, 5.881, -3.465], [1.96, 1.96, -3.465], [1.96, 5.881, -3.465], [5.881, 3.921, -2.079], [5.881, 0.0, -2.079], [1.96, 3.921, -2.079], [1.96, 0.0, -2.079], [0.0, 0.0, -0.693], [0.0, 3.921, -0.693], [3.921, 0.0, -0.693], [3.921, 3.921, -0.693], [0.0, 1.96, 0.693], [0.0, 5.881, 0.693], [3.921, 1.96, 0.693], [3.921, 5.881, 0.693], [1.96, 5.881, 2.079], [1.96, 1.96, 2.079], [5.881, 5.881, 2.079], [5.881, 1.96, 2.079], [1.96, 0.0, 3.465], [1.96, 3.921, 3.465], [5.881, 0.0, 3.465], [5.881, 3.921, 3.465], [3.921, 3.921, 4.852], [3.921, 0.0, 4.852], [7.841, 3.921, 4.852], [7.841, 0.0, 4.852], [3.927, 5.892, 6.234], [3.933, 1.949, 6.22], [7.861, 5.874, 6.253], [7.845, 1.954, 6.273], [5.882, 5.881, 7.62], [2.011, 1.929, 7.626], [5.849, 1.918, 7.649], [1.99, 5.857, 7.648], [5.798, 3.912, 8.982], [2.081, 3.872, 9.029], [5.858, 7.798, 9.084], [1.978, -0.013, 9.042], [0.003, 4.041, 10.161], [7.846, 0.202, 10.434], [3.9, 7.693, 10.534], [3.968, 3.924, 10.56], [0.056, 5.958, 11.507], [4.09, 1.868, 11.873], [3.867, 5.777, 12.146], [7.695, 3.534, 12.445], [6.349, 1.334, 12.63], [1.453, 0.582, 13.142], [1.506, 5.182, 13.376], [6.389, 5.744, 13.346], [4.99, 4.219, 14.331], [4.469, 1.903, 14.392], [2.65, 3.511, 14.676], [6.271, 7.868, 14.803], [0.251, 6.124, 15.022], [3.398, 6.837, 15.48], [7.412, 2.976, 15.505], [0.397, 0.142, 16.33], [6.143, 5.788, 16.316], [2.285, 1.912, 16.352], [4.28, 3.929, 16.515], [5.224, 1.053, 17.5], [1.434, 4.875, 17.569], [2.314, 7.843, 18.353], [6.277, 3.952, 18.364], [4.302, 5.879, 18.344], [0.433, 1.961, 18.374], [3.318, 2.896, 19.361], [7.223, 6.883, 19.234], [2.364, 5.903, 20.26], [6.3, 1.973, 20.241], [4.29, 7.816, 20.276], [0.367, 3.912, 20.253], [5.29, 4.94, 21.193], [1.354, 0.931, 21.217], [6.3, 7.835, 22.131], [2.361, 3.922, 22.092], [0.384, 5.875, 22.14], [4.317, 1.982, 22.122], [7.268, 2.965, 23.039], [3.335, 6.91, 23.188], [6.267, 5.85, 24.009], [2.333, 1.968, 23.982], [0.449, 7.812, 24.02], [4.241, 4.001, 23.986]]}}], "notes_on_the_results": {"notes": ["in its cell the two crystals have mixed, so the interface isn't abrupt: the barrier there is that of the mixed layer found, and not of the contact's own crystal and face, and the interface energy includes the heat of that reaction, as far as this thin cell and short search let it go"]}, "run_times": ["structure search with the learned potential PET-MAD, 2 runs (123 to 140 atoms): 788 to 981 s each on 16 vCPUs (AMD EPYC).", "r²SCAN relaxation in our DFT code (123 atoms): 133 s on 16 vCPUs (AMD EPYC).", "r²SCAN single point in our DFT code (123 atoms): 645 s on 16 vCPUs (AMD EPYC)."]}